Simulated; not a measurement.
{"material": "AlN with Cr on 50% of the cation sites, stress-free", "series": ["AlN with 24 X on cation sites, in a cell of 48 formula units, stress-free: the element X changes", "AlN with n Cr on cation sites, in a cell of 48 formula units, stress-free: the number n changes"], "method": "Plane-wave PAW DFT in our DFT code, with static nuclei, in a neutral periodic cell of 48 formula units, Al24Cr24N48. Structures were searched with the learned potential PET-MAD, which also proposed the steps, and relaxed on r²SCAN+rVV10's forces at the k-point (¼, ¼, ¼). Values in r²SCAN, PBEsol and LDA are each relaxed again in that functional, on its own lattice, and HSE06's are single points on the r²SCAN+rVV10 structures. Energies, gaps and charges are taken on four k-points that include Γ, after a search for lower electronic states, which also tries spin in the main method, and in the others if the gap is narrow. A gap is between the last filled and the first empty level there, a defect's included. The smooth cutoff is centred at 570 eV, or 510 eV in HSE06. The cell's size and c/a are free, and it keeps its hexagonal or cubic shape. The cations are in one fixed quasi-random arrangement. The moments of Cr start high and parallel, and there is no Hubbard U. The search for lower states seldom changes that order, though opposed moments can lie lower, and by unlike amounts in different structures. Coordinations are Hoppe's effective ones, with their weighted bond lengths. The layered structure is the wurtzite's own cell, relaxed with each column's mean buckling held at zero, so it needn't be a minimum. Rock salt and zinc blende have a quasi-random arrangement of their own. Two cells' levels are lined up by the mean electrostatic potential at their N atoms. There is no vibrational, surface or interface energy.", "known_errors": ["The checks against measurements give mean differences, for r²SCAN+rVV10 unless another method is named. Our marks were set beforehand. A value's is in brackets, and changes between compositions or stresses have to be within 50% of their size, with 80% going the right way.", "The lattice constant a, against AlScN and GaScN films: 0.8% off on 13 values (mark 1%); the changes are 31% off; 9 of 9 go the right way. This met our marks.", "The ratio c/a, against AlScN, AlBN, GaScN and ZnMgO films: 0.9% off on 20 values (mark 1.5%); the changes are 33% off; 12 of 12 go the right way. This met our marks.", "The HSE06 gap, against AlScN, AlBN, AlYN and ZnMgO films: 12% off on 13 values (mark 10%); the changes are 39% off; 7 of 8 go the right way. This missed our marks.", "The dopant's share past which rock salt is lower than wurtzite, against where it first appears in films: 33% off on 4 values (mark 25%). This missed our marks. It's 49% against 35 to 40% in AlScN, 37% against 58% in ZnMgO, and 19% against 30% in AlCrN.", "Other dopants weren't checked, nor the effects of vacancies or strain.", "VASP's r²SCAN+rVV10 differs by 1% on 7 energies (of 339 meV per formula unit on average).", "In undoped crystals, on 33 energies (of 350 meV per formula unit on average), the differences from the RPA are 3% for r²SCAN+rVV10, 5% for r²SCAN, 9% for PBEsol, 6% for LDA and 4% for HSE06.", "A doped cell's stress-free phases are searched twice, the second time harder. So a lower form may remain.", "Another quasi-random arrangement of the dopants changed 36 energies between phases by 5% on average, and 27 meV per formula unit at most."], "doubts": ["Some of these results are doubtful; see the notes after them."], "lowest_of_these": {"r²SCAN+rVV10": "rock salt", "r²SCAN": "rock salt", "HSE06": "rock salt"}, "phases": {"wurtzite": {"search": "PET-MAD relaxed 51 starts, of which 51 kept this phase, and r²SCAN+rVV10 refined 2.", "r²SCAN+rVV10": {"a_A": 3.263, "c_A": 4.604, "c_over_a": 1.411, "mean_u": 0.4209, "least_and_most_buckling_of_a_column_A": [0.32, 0.42], "volume_per_cation_site_A3": 21.22, "by_element": {"Al": {"coordination": 4.0, "bond_A": 1.886, "bader_charge_e": 2.5}, "Cr": {"coordination": 4.1, "bond_A": 1.973, "bader_charge_e": 1.55}, "N": {"coordination": 4.0, "bond_A": 1.923, "bader_charge_e": -2.03}}, "moment_muB": 72.0}, "r²SCAN": {"a_A": 3.247, "c_A": 4.706}, "PBEsol": {"a_A": 3.139, "c_A": 4.96}, "gap_eV": {"r²SCAN+rVV10": 0.0, "r²SCAN": 0.0, "PBEsol": 0.0, "HSE06": 0.46}}, "layered hexagonal (held flat)": {"r²SCAN+rVV10": {"a_A": 3.375, "c_A": 4.126, "c_over_a": 1.222, "mean_u": 0.5, "least_and_most_buckling_of_a_column_A": [0.0, 0.0], "volume_per_cation_site_A3": 20.36, "by_element": {"Al": {"coordination": 4.8, "bond_A": 1.955, "bader_charge_e": 2.52}, "Cr": {"coordination": 4.9, "bond_A": 2.016, "bader_charge_e": 1.57}, "N": {"coordination": 4.8, "bond_A": 1.984, "bader_charge_e": -2.05}}, "moment_muB": 72.0}, "r²SCAN": {"a_A": 3.382, "c_A": 4.132}, "gap_eV": {"r²SCAN+rVV10": 0.05, "r²SCAN": 0.06, "HSE06": 1.03}, "last_filled_and_first_empty_levels'_shifts_from_the_wurtzite_phase_eV": {"HSE06": [-0.58, -0.01]}}, "rock salt": {"search": "PET-MAD relaxed 51 starts, of which 51 kept this phase, and r²SCAN+rVV10 refined 2.", "r²SCAN+rVV10": {"a_A": 4.111, "volume_per_cation_site_A3": 17.37, "by_element": {"Al": {"coordination": 6.0, "bond_A": 2.04, "bader_charge_e": 2.54}, "Cr": {"coordination": 6.0, "bond_A": 2.07, "bader_charge_e": 1.63}, "N": {"coordination": 6.0, "bond_A": 2.054, "bader_charge_e": -2.08}}, "moment_muB": 72.0}, "r²SCAN": {"a_A": 4.117}, "gap_eV": {"r²SCAN+rVV10": 0.3, "r²SCAN": 0.35, "HSE06": 1.69}, "last_filled_and_first_empty_levels'_shifts_from_the_wurtzite_phase_eV": {"HSE06": [-1.34, -0.11]}}, "zinc blende": {"search": "PET-MAD relaxed 51 starts, of which 51 kept this phase, and r²SCAN+rVV10 refined 2.", "r²SCAN+rVV10": {"a_A": 4.414, "volume_per_cation_site_A3": 21.5, "by_element": {"Al": {"coordination": 4.0, "bond_A": 1.886, "bader_charge_e": 2.49}, "Cr": {"coordination": 4.0, "bond_A": 1.937, "bader_charge_e": 1.51}, "N": {"coordination": 4.0, "bond_A": 1.909, "bader_charge_e": -2.0}}, "moment_muB": 67.5}, "r²SCAN": {"a_A": 4.421}, "PBEsol": {"a_A": 4.38}, "gap_eV": {"r²SCAN+rVV10": 0.0, "r²SCAN": 0.0, "PBEsol": 0.0, "HSE06": 0.21}, "last_filled_and_first_empty_levels'_shifts_from_the_wurtzite_phase_eV": {"HSE06": [0.31, 0.05]}}}, "r²SCAN+rVV10_structure_of_the_wurtzite_phase": {"cell_A": [[9.788, 0.0, 0.0], [0.0, 11.302, 0.0], [0.0, 0.0, 9.209]], "fractional_positions": {"Al": "0.9978 0.0053 0.0051; 0.1697 0.2439 0.0110; 0.9965 0.0093 0.5026; 0.1603 0.2527 0.4997; 0.9978 0.1761 0.7609; 0.1578 0.4128 0.7631; 0.9921 0.6739 0.2575; 0.9949 0.5002 0.5076; 0.9953 0.6654 0.7485; 0.3413 0.1655 0.2686; 0.4999 0.4058 0.2661; 0.5068 0.2442 0.5175; 0.5106 0.9217 0.2550; 0.5080 0.9148 0.7477; 0.8393 0.2543 0.0115; 0.6726 0.0068 0.5150; 0.8327 0.2529 0.4965; 0.6762 0.1703 0.7664; 0.8310 0.4165 0.7606; 0.6623 0.4922 0.0094; 0.8308 0.9167 0.2625; 0.6713 0.4999 0.5000; 0.8276 0.7481 0.5107; 0.6671 0.6604 0.7634", "Cr": "0.0021 0.1676 0.2423; 0.1567 0.4153 0.2357; 0.0016 0.5099 0.9925; 0.1665 0.7524 0.0011; 0.1669 0.9222 0.2453; 0.1686 0.7518 0.4933; 0.1649 0.9167 0.7461; 0.3366 0.0012 0.9977; 0.4939 0.2451 0.9820; 0.3343 0.9864 0.4931; 0.3253 0.1621 0.7305; 0.4977 0.4202 0.7343; 0.3374 0.4936 0.9999; 0.4949 0.7503 0.9988; 0.3347 0.6622 0.2462; 0.3231 0.4957 0.4940; 0.5028 0.7498 0.4943; 0.3355 0.6633 0.7439; 0.6709 0.9978 0.9856; 0.6668 0.1660 0.2341; 0.8369 0.4206 0.2413; 0.8308 0.7579 0.9899; 0.6642 0.6640 0.2345; 0.8471 0.9183 0.7369", "N": "0.9884 0.9978 0.2098; 0.1811 0.2395 0.2146; 0.9969 0.1699 0.4525; 0.1506 0.4151 0.4489; 0.0072 0.0191 0.7075; 0.1512 0.2582 0.7043; 0.0003 0.1708 0.9703; 0.1662 0.4058 0.9715; 0.9953 0.5160 0.2004; 0.1592 0.7502 0.2144; 0.9893 0.6646 0.4633; 0.1508 0.9218 0.4574; 0.9967 0.4989 0.7196; 0.1580 0.7452 0.7054; 0.9975 0.6772 0.9551; 0.1616 0.9247 0.9631; 0.3495 0.0050 0.2170; 0.4940 0.2484 0.2013; 0.3347 0.1724 0.4767; 0.5069 0.4086 0.4743; 0.3427 0.9891 0.7054; 0.5089 0.2432 0.7250; 0.3197 0.1630 0.9434; 0.5027 0.4163 0.9465; 0.3396 0.4876 0.2138; 0.4985 0.7596 0.2104; 0.3370 0.6615 0.4592; 0.5221 0.9192 0.4607; 0.3152 0.4917 0.7061; 0.5146 0.7513 0.7099; 0.3321 0.6618 0.9602; 0.5001 0.9149 0.9555; 0.6725 0.9949 0.1994; 0.8348 0.2525 0.2159; 0.6684 0.1667 0.4543; 0.8345 0.4178 0.4551; 0.6656 0.0087 0.7217; 0.8333 0.2539 0.7078; 0.6820 0.1716 0.9728; 0.8277 0.4149 0.9682; 0.6565 0.4885 0.2140; 0.8351 0.7586 0.2039; 0.6713 0.6633 0.4492; 0.8336 0.9175 0.4733; 0.6774 0.5029 0.7063; 0.8275 0.7388 0.7168; 0.6623 0.6558 0.9728; 0.8436 0.9233 0.9460"}}, "notes_on_the_results": {"doubts": ["The search for electronic states lowered the wurtzite phase by 0.17 eV a cell in LDA and 0.07 eV a cell in HSE06. The lower energy is used, but the atoms weren't relaxed again in that state.", "In the wurtzite phase our DFT code warned of changed_order, lost_moment and unconfirmed_state.", "In r²SCAN+rVV10 the wurtzite phase has almost no gap, for which these k-points are few.", "In PBEsol and LDA, the layered phase didn't settle, so it has no value there.", "In r²SCAN+rVV10 the layered phase has almost no gap, for which these k-points are few.", "In the r²SCAN+rVV10 relaxation's own k-point and electronic state, the layered phase lies at -23.3 meV per formula unit, and not -17.5.", "In PBEsol, the rock salt phase didn't settle, so it has no value there.", "The search for electronic states lowered the rock salt phase by 1.90 eV a cell in LDA. The lower energy is used, but the atoms weren't relaxed again in that state.", "In the rock salt phase our DFT code warned of changed_order, lost_moment, lower_energy_magnetic_state and unconfirmed_state.", "The cell's net moment differs between the rock salt phase and the wurtzite phase, at 2 against 5 μB in LDA, so the energy between them includes a change of spins.", "In the r²SCAN+rVV10 relaxation's own k-point and electronic state, the rock salt phase lies at -261.0 meV per formula unit, and not -250.0.", "In the zinc blende phase our DFT code warned of gap_may_close.", "The cell's net moment differs between the zinc blende phase and the wurtzite phase, at 68 against 72 μB in r²SCAN+rVV10, 68 against 72 μB in r²SCAN, 53 against 57 μB in PBEsol, 46 against 5 μB in LDA and 68 against 72 μB in HSE06, so the energy between them includes a change of spins.", "In LDA the zinc blende phase and the wurtzite phase ended in unlike magnetic orders, so the energy between them can be far from that within either order.", "In r²SCAN+rVV10 the zinc blende phase has almost no gap, for which these k-points are few.", "In the r²SCAN+rVV10 relaxation's own k-point and electronic state, the zinc blende phase lies at -28.7 meV per formula unit, and not -30.8."]}, "run_times": ["one phase's search with PET-MAD, and its r²SCAN+rVV10 relaxations in our DFT code, 3 runs (96 atoms): 186 to 1,098 s each on 4 vCPUs (AMD EPYC).", "one phase's search with PET-MAD, and its r²SCAN+rVV10 relaxations in our DFT code, 3 runs (96 atoms): 140 to 589 s each on 8 vCPUs (AMD EPYC).", "one route's r²SCAN+rVV10 relaxations and elastic bands in our DFT code, with starts and steps from PET-MAD (96 atoms): 4,992 s on 4 vCPUs (AMD EPYC).", "r²SCAN+rVV10 single points in our DFT code, with a search for lower electronic states and Bader charges (96 atoms): 1,108 s on 8 vCPUs (AMD EPYC).", "the phases, bands and saddle relaxed again in r²SCAN, in our DFT code, with steps from PET-MAD (96 atoms): 2,530 s on 4 vCPUs (AMD EPYC).", "r²SCAN single points in our DFT code, with a search for lower electronic states (96 atoms): 892 s on 8 vCPUs (AMD EPYC).", "the phases, bands and saddle relaxed again in PBEsol, in our DFT code, with steps from PET-MAD (96 atoms): 13,931 s on 8 vCPUs (AMD EPYC).", "PBEsol single points in our DFT code, with a search for lower electronic states (96 atoms): 650 s on 16 vCPUs (AMD EPYC).", "the phases, bands and saddle relaxed again in LDA, in our DFT code, with steps from PET-MAD (96 atoms): 10,806 s on 8 vCPUs (AMD EPYC).", "LDA single points in our DFT code, with a search for lower electronic states (96 atoms): 991 s on 16 vCPUs (AMD EPYC).", "HSE06 single points in our DFT code, with a search for lower electronic states (96 atoms): 174 s on one H200.", "HSE06 single points in our DFT code, with a search for lower electronic states (96 atoms): 627 s on one H100."]}